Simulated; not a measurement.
{"formula": "K8At5Br3", "space_group": "R-3m", "property": "point defect", "of": {"defect": "interstitial Br"}, "method": {"name": "HSE06 supercell at one k-point, with the atoms held where r²SCAN+rVV10 left them after a search in PBEsol, and corrected for its size", "program": "VASP 6.6.1, with our DFT code for the band gap and the permittivities, and pydefect 0.10.1 for the correction", "known_error": "This sort of defect wasn't checked systematically, but donors' levels deeper than 0.1 eV were 0.3 eV from measured ones on average, and anion vacancies' 0.5 eV."}, "notes": ["Charges from +1 to −1 were calculated, in a supercell of 48 atoms whose images lie 9.8 Å apart. There, at one mean-value k-point, away from Γ, VASP relaxed nine defect structures with PBEsol, and then, with r²SCAN+rVV10, the best at each charge that the defect held. A relaxation stops, often at its first step in the second functional, once it is predicted to gain under 4 meV more in the first or 8 meV in the second, and that gain is counted. One that runs out of steps may have up to 50 meV left. The size correction (after Kumagai and Oba) uses a static permittivity of 5.1.", "Each charge's spin was chosen at a k-point that splits degenerate levels, and in PBEsol unless another came close there, so a higher one may be the true one. Only its likeliest places were calculated, so a lower one may have been missed. Only the nearest neighbours are listed, so longer bonds may be left out.", "The remaining notes are on the crystal's structure and ground state.", "Nearly all the compounds of At from which the hull is built are copies of like elements' compounds, so a missing competing phase is likelier than usual.", "Spin–orbit coupling, left out unless a result names it, is strong in At. In our r²SCAN tests it raised four astatides' formation energies by 0.2 eV per At atom, lowered KAtF₄'s by as much, and narrowed the astatides' gaps by up to 0.9 eV.", "The gap in r²SCAN+rVV10 is typically 20 to 30% too narrow, by our tests.", "With spin–orbit coupling a gap in r²SCAN+rVV10 is usually too narrow, so it needn't be nearer the real one than the gap without."], "caution": "Some of these results are doubtful; see the notes after them.", "values": {"host_band_gap_eV": 4.01, "stable_charges": [1, 0, -1], "transition_levels": [{"charges": "+1/0", "above_valence_band_eV": 1.58, "below_conduction_band_eV": 2.44}, {"charges": "0/-1", "above_valence_band_eV": 2.0, "below_conduction_band_eV": 2.02}]}, "structure": {"cell": {"a": 9.811, "c": 24.129}, "sites": [["K", "6c", 0, 0, 0.2579], ["K", "18h", 0.1609, 0.8391, 0.5891], ["At", "3a", 0, 0, 0], ["At", "3b", 0, 0, 0.5], ["At", "9d", 0.5, 0, 0.5], ["Br", "9e", 0.5, 0, 0]], "relaxed_in": "r²SCAN+rVV10", "starting_structure": "a guess, made by putting other elements into another crystal's structure, with its cell estimated from like compounds, by learned potentials and a fit to DFT's volumes"}, "ground_state": {"method": "r²SCAN+rVV10", "program": "our DFT code", "energy_above_hull_meV_per_atom": 15, "magnetic_order": "none"}, "notes_on_the_results": {"notes": ["VASP then ran HSE06 on three of the defect's structures and on the perfect cell, with the atoms held. Those are the states that were stable in r²SCAN or might become so, and the hybrid hasn't tested any other charge. The valence-band top is the perfect cell's highest level, moved by r²SCAN's step from its k-point to the true top, and the gap of 4.0 eV is HSE06's by our DFT code. These values leave out spin–orbit coupling, which narrows the ground state's gap by 0.81 eV.", "As the Fermi level rises through the gap, the defect's charge goes from +1 to 0, then −1. (+1/0) lies 1.58 eV above the valence-band top and 2.44 eV below the conduction-band bottom. (0/−1) lies 2.00 eV above the valence-band top and 2.02 eV below the conduction-band bottom.", "Counting from the valence-band top, the study from r²SCAN+rVV10's energies, in the same gap, has (+1/0) at 1.46 eV; (0/−1) at 1.91 eV.", "At a charge of −1, it has 4 K at 2.99 to 3.04 Å, 3 Br at 3.50 Å and 1 At at 3.58 Å. At a charge of 0, with one unpaired electron and 99% of the atoms' spin on two At and one Br, it has 4 K at 3.07 to 3.53 Å and 2 At at 3.22 to 3.34 Å, and one At atom has moved 0.9 Å away from it. At a charge of +1, it has 1 At at 2.94 Å and 2 K at 3.19 Å, and one At atom has moved 1.1 Å away from it.", "HSE06 often makes so wide a gap too narrow, by a few tenths of an eV or, in the widest, by over 2 eV, so levels may lie further from one edge or both than is given, and one just inside the true gap may be missed."]}, "run_times": {"this_property": ["Our DFT code, r²SCAN single point, 2 runs (16 atoms): 23 s (16 k-points) and 52 s (4×4×4 k-mesh) on 4 vCPUs (Intel Xeon).", "Our DFT code, r²SCAN single point with band energies (16 atoms, 16 k-points, bands at 26 k-points): 18 s on 16 vCPUs (Intel Xeon).", "Our DFT code, r²SCAN single point with band energies, 2 runs (16 atoms): 22 s (16 k-points, bands at 3 k-points) and 43 s (3×3×3 k-mesh, bands at 4 k-points) on 4 vCPUs (Intel Xeon).", "Our DFT code, HSE06 single point (16 atoms, 2×2×2 k-mesh): 39 s on 16 vCPUs (AMD EPYC).", "Our DFT code, r²SCAN DFPT Γ-point phonons, permittivity and Born charges with their ground state (16 atoms, 16 k-points, 144-point k-mesh for the field's response in a reduced basis): 12 min on 16 vCPUs (Intel Xeon).", "pydefect, finite-size charge corrections, 11 runs: 2 to 3 s each on 4 vCPUs, summing to 25 s.", "Its runs, timed or not, include those on the perfect crystal, and the semilocal search for the defect's structures."]}}